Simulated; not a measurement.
{"formula": "Cd2(SO4)(OH)2", "space_group": "C2/c", "property": "electronic permittivity and Born charges", "method": {"name": "HSE06 perturbation theory, with the ions held, on the structure from r²SCAN", "program": "dft", "known_error": "In our tests of HSE06 on 19 crystals without moments, the electronic permittivity was typically 2% from the measured one, and at worst 35% too low, but no tested crystal was molecular or hydrogen-bonded."}, "notes": ["The indices and the reflectance, at normal incidence, hold well below the gap and above the vibrations, and the polarisability is by Clausius and Mossotti's relation. A single permittivity is a mean over directions, and the single index and the reflectance follow from the mean electronic permittivity. The principal indices are listed lowest first, and the birefringence is their spread.", "Tensors have x along a and y in the plane of a and b, and a Born tensor is that of the atom at its site's listed position, with a row for each direction of the field. An element's sites are numbered in the structure's order.", "The structure's stability wasn't tested in HSE06.", "The remaining notes are on the crystal's structure and ground state.", "The gap in r²SCAN is typically 20 to 30% too narrow, by our tests."], "values": {"electronic_permittivity": 2.77, "refractive_index": 1.67, "principal_refractive_indices": [1.649, 1.668, 1.679], "birefringence": 0.03, "reflectance_below_the_gap": 0.062, "electronic_polarisability_Å3_per_formula_unit": 11.6, "electronic_permittivity_tensor": [[2.72, 0, 0], [0, 2.82, 0], [0, 0, 2.78]], "born_charges_e": [{"site": "Cd", "mean": 2.42, "tensor": [[2.36, -0.14, -0.03], [-0.06, 2.52, -0.09], [-0.06, -0.26, 2.39]]}, {"site": "H", "mean": 0.46, "tensor": [[0.38, 0, 0.14], [-0.06, 0.34, -0.15], [0.22, -0.12, 0.67]]}, {"site": "S", "mean": 3.71, "tensor": [[3.86, 0, 0.06], [0, 3.66, 0], [0.14, 0, 3.6]]}, {"site": "O1", "mean": -1.58, "tensor": [[-1.83, 0.61, 0.3], [0.62, -1.47, -0.44], [0.3, -0.44, -1.46]]}, {"site": "O2", "mean": -1.66, "tensor": [[-1.68, -0.69, -0.53], [-0.63, -1.51, -0.42], [-0.51, -0.46, -1.79]]}, {"site": "O3", "mean": -1.49, "tensor": [[-1.16, 0.08, 0.09], [0.11, -1.71, -0.05], [-0.01, 0.04, -1.6]]}]}, "structure": {"cell": {"a": 11.602, "b": 7.753, "c": 6.485, "beta": 116.74}, "sites": [["Cd", "8f", 0.2487, 0.0974, 0.1866], ["H", "8f", 0.0904, 0.1398, 0.6931], ["S", "4e", 0, 0.3132, 0.25], ["O", "8f", 0.0417, 0.2056, 0.108], ["O", "8f", 0.1093, 0.4248, 0.4058], ["O", "8f", 0.1816, 0.1335, 0.7995]], "relaxed_in": "r²SCAN", "starting_structure": "a calculated one from the Materials Project"}, "ground_state": {"method": "r²SCAN", "program": "dft", "energy_above_hull_meV_per_atom": 0, "magnetic_order": "none"}, "run_times": {"this_property": ["HSE06 single point (22 atoms, 12 k-points): 9 s on 16 vCPUs (Intel Xeon).", "HSE06 DFPT permittivity and Born charges with their ground state (22 atoms, 12 k-points, further k-points of its own for the field's response): 89 s on 16 vCPUs (Intel Xeon).", "Together these used 26 vCPU-minutes."]}}